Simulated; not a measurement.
{"formula": "YIrP", "space_group": "I4_1md", "property": "plasma frequency and Fermi velocity", "method": {"name": "r²SCAN", "program": "The DFT code and BoltzTraP2 26.3.1", "known_error": "In our tests on 28 metals, its plasma frequencies missed the measured ones by 13% in the median and were mostly too high, most of all in the magnets Fe and FeSn, at 1.7 and 2.6 times the measured."}, "notes": ["BoltzTraP2 interpolated the bands from 525 irreducible k-points. The sums over the Fermi surface are at 300 K, without spin–orbit coupling. The plasma frequency is Drude's, unscreened. All electrons are taken to have one mean free path λ, which isn't calculated. Correlations that make electrons heavier are left out."], "caution": "The crystal's structure or ground state is in some doubt; see the notes after the results.", "structure": {"cell": {"a": 3.975, "c": 14.17}, "sites": [["Y", "4a", 0, 0, 0], ["Ir", "4a", 0, 0, 0.4121], ["P", "4a", 0, 0, 0.5769]], "relaxed_in": "r²SCAN", "starting_structure": "a calculated one from the Open Quantum Materials Database"}, "values": {"plasma_frequency_eV": 3.85, "rms_fermi_velocity_1e5_m_per_s": 4.87, "resistivity_times_mean_free_path_1e-16_ohm_m2": 16.6, "lowest_plasma_frequency_eV": 3.03, "highest_plasma_frequency_eV": 4.2, "resistivity_times_mean_free_path_along_best_axis_1e-16_ohm_m2": 13.8, "resistivity_times_mean_free_path_along_worst_axis_1e-16_ohm_m2": 27.6}, "ground_state": {"method": "r²SCAN", "program": "dft", "energy_above_hull_meV_per_atom": 15, "magnetic_order": "none"}, "notes_on_the_results": {"notes": ["The plasma frequency is 4.20 eV in the ab plane and 3.03 along c, with a root mean square of 3.85. On their own k-mesh, these sums have 0.45 states per eV and atom at the Fermi level.", "The resistivity times λ is 13.8 × 10⁻¹⁶ Ω m² in the ab plane and 27.6 along c, with a harmonic mean of 16.6.", "The remaining notes are on the crystal's structure and ground state.", "The crystal lies 15 meV per atom above another structure of this formula, one from Alexandria in space group P2_13."]}, "run_times": {"this_property": ["r²SCAN single point with band energies, 2 runs (6 atoms, 400 k-points): 16 s (bands at 87 k-points) and 19 s (bands at 180 k-points) on 4 vCPUs (AMD EPYC).", "r²SCAN single point with band energies, 3 runs (6 atoms, 400 k-points): from 10 s (bands at 320 k-points) to 16 s (bands at 525 k-points) on 16 vCPUs (AMD EPYC), summing to 40 s.", "BoltzTraP2, band interpolation and Boltzmann transport, 3 runs (6 atoms, 5 bands): from 6 s (87 irreducible k-points) to 8 s (525 irreducible k-points) on 4 vCPUs (AMD EPYC), summing to 20 s.", "Together these used 14 vCPU-minutes."]}}